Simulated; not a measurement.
{"formula": "CH8N4O4S", "space_group": "P-1", "property": "spin–orbit splittings at the band edges", "method": {"name": "r²SCAN with spin–orbit coupling", "program": "dft", "known_error": "In our tests on 11 semiconductors with no atom heavier than tellurium, r²SCAN's split-off energies were typically 5% under the measured ones (in Carrier and Wei, arXiv:cond-mat/0403409), while its gaps are usually too narrow, and its spin splittings have had only one test against measurement (Sakano et al., arXiv:1205.3005)."}, "notes": ["The bands, and so the gap, were made self-consistent with spin–orbit coupling, with no atom moved.", "The crystal has an inversion, which with time reversal keeps every level twofold, so no band's spins are split.", "Coordinates of k are in the reciprocal axes of the conventional cell.", "The remaining notes are on the crystal's structure and ground state.", "In a crystal of molecules, the gap in r²SCAN+rVV10 was typically 35 to 45% narrower than by G₀W₀ in our tests."], "structure": {"cell": {"a": 5.87, "b": 7.38, "c": 7.606, "alpha": 106.92, "beta": 103.09, "gamma": 94.4}, "sites": [["C", "2i", 0.1722, 0.41, 0.2511], ["H", "2i", 0.0868, 0.7511, 0.689], ["H", "2i", 0.0997, 0.6454, 0.1681], ["H", "2i", 0.1425, 0.5283, 0.7131], ["H", "2i", 0.1655, 0.0355, 0.2389], ["H", "2i", 0.2751, 0.1904, 0.4689], ["H", "2i", 0.3883, 0.5963, 0.1902], ["H", "2i", 0.4238, 0.2665, 0.1572], ["H", "2i", 0.4641, 0.0849, 0.3457], ["O", "2i", 0.0585, 0.1485, 0.8692], ["O", "2i", 0.2638, 0.2988, 0.6918], ["O", "2i", 0.2569, 0.9603, 0.6473], ["O", "2i", 0.4881, 0.1962, 0.9434], ["N", "2i", 0.0304, 0.6268, 0.7101], ["N", "2i", 0.2205, 0.5581, 0.194], ["N", "2i", 0.3048, 0.1417, 0.3328], ["N", "2i", 0.35, 0.3028, 0.2727], ["S", "2i", 0.2669, 0.1503, 0.7904]], "relaxed_in": "r²SCAN+rVV10", "starting_structure": "a calculated one from the Materials Project"}, "values": {"r²SCAN_gap_without_the_coupling_eV": 5.84, "r²SCAN_gap_with_the_coupling_eV": 5.84, "valence_top_at": "near k = (0.46, 0.29, −0.33)", "conduction_bottom_at": "near k = (0.17, 0.1, 0.23)", "valence_spin_splitting_meV": 0, "valence_spin_splitting_coefficient_α_eV_Å": 0, "conduction_spin_splitting_meV": 0, "conduction_spin_splitting_coefficient_α_eV_Å": 0}, "ground_state": {"method": "r²SCAN+rVV10", "program": "dft", "energy_above_hull_meV_per_atom": 97, "magnetic_order": "none"}, "notes_on_the_results": {"notes": ["Without the coupling, neither edge is a threefold level that lies clear of the other bands, so no split-off energy is given."]}, "run_times": {"this_property": ["r²SCAN single point, 2 runs (36 atoms): 8 s (36 k-points) and 17 s (140 k-points) on 16 vCPUs.", "r²SCAN single point with band energies, 2 runs (36 atoms, 36 k-points): 13 s (bands at 141 k-points) and 20 s (bands at 60 k-points) on 16 vCPUs (Intel Xeon).", "r²SCAN+SOC single point with band energies (36 atoms, 36 k-points, with a search for the band edges over many further k-points): 26 s on 16 vCPUs (Intel Xeon).", "Together these used 22 vCPU-minutes."]}}